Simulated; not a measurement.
{"formula": "PdGe", "space_group": "Pnma", "property": "lattice thermal conductivity", "of": {"temperature_K": 600}, "method": {"name": "the phonons' Boltzmann equation with three-phonon, four-phonon and isotope scattering but none by electrons, and wave-like tunnelling between branches, on forces from r²SCAN", "program": "The DFT code, phono3py 4.13 and FourPhonon 1.3, with our own scripts for the force constants", "known_error": "In our tests near 300 K, some in PBEsol, crystals that were too anharmonic for this method or had imaginary modes came out at 0.3 to 4 times the measured value."}, "notes": ["In r²SCAN the crystal has no gap, or one of under 0.1 eV. Heat that electrons carry, which is most of a good metal's, is left out, and so is their scattering of phonons. In our test, InAs, InSb and black phosphorus, whose calculated gaps are under 0.1 eV, came within 13% of their measured conductivities. Cu, TiC and θ-TaN came within 15% of the lattice's part in published calculations that have that scattering, but W was 4 times as high. Al was about 2 to 3.5 times as high as published even without it. TiN, HfN, TaC and NbC, which were checked for their high values, were 4 to 9 times as high as published lattice parts.", "The supercells' electrons are smeared by 0.2 eV, which weakens any anomaly that comes from the Fermi surface.", "Wavevectors q are in the reciprocal axes of the conventional cell."], "caution": "Some of these results are doubtful; see the notes after them.", "values": {"conductivity_W_per_m_K": null}, "structure": {"cell": {"a": 5.764, "b": 3.572, "c": 6.27}, "sites": [["Pd", "4c", 0.0032, 0.25, 0.191], ["Ge", "4c", 0.1853, 0.25, 0.5786]], "relaxed_in": "r²SCAN", "starting_structure": "a measured one from the Crystallography Open Database"}, "ground_state": {"method": "r²SCAN", "program": "dft", "energy_above_hull_meV_per_atom": 0, "magnetic_order": "none"}, "notes_on_the_results": {"notes": ["The conductivity isn't settled, since in displacements as large as thermal motion's at 600 K the cubic forces are 30.3% of the harmonic ones, and we trust force constants of the lattice at rest only up to 30%. Its phonons' widths are on average 4.3% of their frequencies. The fitted force constants give no imaginary phonon.", "The solution itself came to 1.89 W/(m K), as a mean over directions. That and the figures below may be far off, and count as no values. In our tests, crystals that were too anharmonic mostly came out at 0.4 to 0.9 times their measured conductivities, but CuI at 4 times. The force constants were fitted to the forces in 140 randomly displaced supercells, without the long-range forces of Born charges, which need a gap.", "By direction, the solution came to 1.91 W/(m K) along a, 1.84 along b and 1.93 along c.", "The heat capacity is 2.54 MJ/(m³ K). In displacements as large as classical thermal motion's, the cubic forces are 30% of the harmonic ones. The strongest bonds set that figure, which says little of a loosely held atom. Over all the modes, most of which carry little heat, the phonons' widths are on average 4.3% of their frequencies. Four-phonon collisions make 12% of the scattering of those that carry the heat.", "Half of the heat is carried by phonons below 52 cm⁻¹, and nine tenths below 123, in a spectrum that reaches 235. Half is carried by free paths of over 10 nm, in modes that hold 1.0% of the heat capacity. Half is carried by phonons that are faster than 2.3 km/s, and half by those that live longer than 4.1 ps. These medians follow whichever modes still carry the heat, so more scattering can raise them.", "By frequency, in steps of 20 cm⁻¹ from zero, the shares of the heat are 10, 27, 22, 17, 9, 5, 4 and 3%, with 4% above 160. By branch, counted from the lowest at each wavevector, the first 6 carry 29, 18, 29, 5, 2 and 2%, and the other 18 together 16%.", "These are the 8 modes with the largest shares of the heat on this mesh of 1,215 wavevectors, each with its number of equivalent wavevectors, its frequency, speed and lifetime, and their joint share: branch 3 at q = (0, 1/15, 0), ×2, 25 cm⁻¹, 4.0 km/s, 40 ps, 3.6%; branch 3 at q = (1/9, 0, 0), ×2, 30 cm⁻¹, 4.5 km/s, 28 ps, 3.5%; branch 3 at q = (0, 0, 1/9), ×2, 27 cm⁻¹, 4.5 km/s, 28 ps, 3.0%; branch 3 at q = (1/9, 0, 1/9), ×4, 43 cm⁻¹, 4.7 km/s, 11 ps, 2.3%; branch 3 at q = (0, 1/15, 1/9), ×4, 40 cm⁻¹, 4.5 km/s, 11 ps, 2.0%; branch 3 at q = (1/9, 1/15, 1/9), ×8, 52 cm⁻¹, 4.5 km/s, 5.2 ps, 1.9%; branch 1 at q = (0, 1/15, 1/9), ×4, 15 cm⁻¹, 1.8 km/s, 61 ps, 1.8%; branch 1 at q = (1/9, 1/15, 1/9), ×8, 21 cm⁻¹, 2.3 km/s, 17 ps, 1.5%. The modes nearest Γ also stand for the longer waves that the mesh misses, so their shares, and those of the lowest frequencies, depend on the mesh.", "It would be 14% higher without four-phonon scattering, 1% higher with one isotope of each element, and the same by relaxation times. Tunnelling between modes gives 10% of it, or 0.18 W/(m K), which is left out of the shares of the heat above. Tunnelling isn't calculated again for any figure in grains, with one isotope or without four-phonon scattering. Our own correction for the longest sound waves, which phono3py's mesh samples poorly, gives 11% of the conductivity. In grains of 100 nm, whose walls scatter every phonon, it is 1.55 W/(m K), or 82% as much.", "At 600 K its phonons are strongly damped. Heat then also shifts their frequencies, which is left out, and can change the value by a third or more.", "A separate calculation of its harmonic spectrum, by frozen waves, found no imaginary mode at its own wavevectors."]}, "run_times": {"this_property": ["Drawing of randomly displaced supercells: 2 s on 4 vCPUs (AMD EPYC).", "r²SCAN single point, 144 runs: from 11 s (24 atoms, 42 k-points) to 59 s (40 atoms, 4×4×4 k-mesh) on 16 vCPUs (AMD EPYC), summing to 60 min.", "phono3py and FourPhonon, phonon Boltzmann transport with three-phonon scattering and randomly sampled four-phonon processes, after a fit of force constants to given forces (8 atoms, 1,215 three-phonon q-points): 3.7 min on 16 vCPUs (AMD EPYC).", "Together these used 17 vCPU-hours."]}}